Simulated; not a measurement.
{"formula": "Sc3Au2Ga4", "space_group": "C2/m", "property": "electric field gradients and quadrupole couplings", "method": {"name": "r²SCAN", "program": "dft", "known_error": "These runs use's own PAW data, which differ from the ground state's."}, "notes": ["The gradients are for atoms at rest. Vzz is the tensor's principal value of largest size. A coupling is the size of eQVzz/h, for the isotope's tabulated quadrupole moment Q (Stone, IAEA, INDC(NDS)-0833, 2021). A site's number counts its element's sites in the structure's order.", "Spin–orbit coupling is left out, which can move the gradients at and beside Au. In our tests it moved some heavy elements' by next to nothing, and Bi's in Bi₂Se₃ by over half."], "caution": "Some of these results are doubtful; see the notes after them.", "structure": {"cell": {"a": 10.125, "b": 4.373, "c": 8.155, "beta": 115.04}, "sites": [["Sc", "2a", 0, 0, 0], ["Sc", "4i", 0.3287, 0, 0.342], ["Au", "4i", 0.3936, 0, 0.7267], ["Ga", "4i", 0.0284, 0, 0.3652], ["Ga", "4i", 0.2543, 0, 0.9227]], "relaxed_in": "r²SCAN", "starting_structure": "a calculated one from the Alexandria database"}, "values": {"sites": {"Sc1": {"Vzz_1e21_V_per_m2": -1.63, "asymmetry": 0.27, "isotope": "45Sc", "quadrupole_coupling_size_MHz": 8.66, "highest_NQR_line_MHz": 1.84}, "Sc2": {"Vzz_1e21_V_per_m2": -1.68, "asymmetry": 0.33, "isotope": "45Sc", "quadrupole_coupling_size_MHz": 8.96, "highest_NQR_line_MHz": 1.9}, "Au": {"Vzz_1e21_V_per_m2": 34.2, "asymmetry": 0.17, "Vzz_axis": "at 87° to its shortest bond (to Ga)", "isotope": "197Au", "quadrupole_coupling_size_MHz": 453, "highest_NQR_line_MHz": 227}, "Ga1": {"Vzz_1e21_V_per_m2": 6.89, "asymmetry": 0.32, "isotope": "69Ga", "quadrupole_coupling_size_MHz": 28.5, "highest_NQR_line_MHz": 14.5}, "Ga2": {"Vzz_1e21_V_per_m2": -5.75, "asymmetry": 0.93, "isotope": "69Ga", "quadrupole_coupling_size_MHz": 23.8, "highest_NQR_line_MHz": 13.5}}}, "ground_state": {"method": "r²SCAN", "program": "dft", "energy_above_hull_meV_per_atom": 16, "magnetic_order": "none"}, "notes_on_the_results": {"notes": ["By Löwdin's projections in the DFT code, Au's d orbitals hold 9.55 electrons, and dxy + dx²−y² − (dxz + dyz)/2 − dz² is −0.08, with z along the axis of Vzz. These counts move charge from anions to cations, so they compare only between sites with like neighbours, and to about 0.03 electron. A positive imbalance makes Vzz more positive, but uneven p orbitals, which aren't counted, often outweigh it.", "The gradient at Au is less sure than the known error says. Those of linear gold(I) were 11 to 38% too small, and those of square-planar gold(III) up to 1.9 mm/s off, most of all where the measured one is near zero.", "At Sc1, Sc2, Ga1 and Ga2, a coarser mesh of k-points may change the gradient by up to a quarter, or by 0.04 × 10²¹ V/m² where it is small.", "Where the asymmetry is near 1, Vzz's sign and axis say little."]}, "run_times": {"this_property": ["r²SCAN single point with electric field gradients (9 atoms, 2,673 k-points): 42 s on 16 vCPUs (Intel Xeon).", "r²SCAN single point with electric field gradients on a coarser k-mesh as a check (9 atoms, 1,344 k-points): 95 s on 4 vCPUs (Intel Xeon).", "r²SCAN single point (9 atoms, 576 k-points): 18 s on 16 vCPUs (AMD EPYC).", "Together these used 22 vCPU-minutes."]}}